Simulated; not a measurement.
{"formula": "CaPtTeO6", "space_group": "P312", "property": "Raman spectrum", "method": {"name": "harmonic modes at Γ, from force constants, Born charges and Raman tensors by perturbation theory in r²SCAN, with Placzek's formula for a powder's areas at 532 nm and 300 K, off resonance", "program": "The DFT code, with our own scripts for the modes, their symmetries and their areas", "known_error": "In our tests on 40 insulators, half of 110 measured Raman lines were met within 1.4%, and nine in ten within 7%; the line of largest area was the one that is measured strongest in 8 of 10 crystals (whose spectra we took from memory), and no efficiency was set against a measured one."}, "notes": ["Strongest means of largest area. Widths aren't calculated, and a narrow line may stand taller.", "Only a few kinds of bond are examined in naming a mode's motion, so it may also stretch others.", "Stability away from Γ wasn't calculated.", "The values leave out spin–orbit coupling.", "The remaining notes are on the crystal's structure and ground state.", "In our tests on compounds of Rh, Ir, Pd, Pt or Au with oxygen or a halogen, the gap in r²SCAN was typically 30 to 50% narrower than HSE06's, which may itself be too wide."], "caution": "Some of these results are doubtful; see the notes after them.", "values": {"lines_allowed_by_symmetry": 11, "strongest_line_cm-1": 678, "strongest_line_percent_of_area": 62, "strongest_line_efficiency_1e-9_per_cm_per_sr": 590, "total_efficiency_1e-9_per_cm_per_sr": 960, "lines": [{"frequency_cm-1": 195, "symmetry": "E", "area_percent_of_strongest": "<1", "kinetic_energy_and_motion": "Ca 90%"}, {"frequency_cm-1": 243, "symmetry": "E", "area_percent_of_strongest": 6, "kinetic_energy_and_motion": "O 90%"}, {"frequency_cm-1": 301, "symmetry": "E", "area_percent_of_strongest": 11, "kinetic_energy_and_motion": "Te 52%, Pt 32%, O 16%"}, {"frequency_cm-1": 330, "symmetry": "E", "area_percent_of_strongest": 4, "kinetic_energy_and_motion": "O 92%"}, {"frequency_cm-1": 349, "symmetry": "A1", "area_percent_of_strongest": 3, "kinetic_energy_and_motion": "O 100%"}, {"frequency_cm-1": 512, "symmetry": "E", "area_percent_of_strongest": 1, "kinetic_energy_and_motion": "O 89%; stretches Pt–O"}, {"frequency_cm-1": 587, "symmetry": "E", "area_percent_of_strongest": 1, "kinetic_energy_and_motion": "O 96%; stretches Te–O"}, {"frequency_cm-1": 596, "symmetry": "A1", "area_percent_of_strongest": "<1", "kinetic_energy_and_motion": "O 100%; stretches Pt–O"}, {"frequency_cm-1": 598, "symmetry": "E", "area_percent_of_strongest": 32, "kinetic_energy_and_motion": "O 99%; stretches Pt–O"}, {"frequency_cm-1": 668, "symmetry": "E", "area_percent_of_strongest": 3, "kinetic_energy_and_motion": "O 95%; stretches Te–O"}, {"frequency_cm-1": 678, "symmetry": "A1", "area_percent_of_strongest": 100, "kinetic_energy_and_motion": "O 100%; stretches Te–O"}], "optical_modes_by_where_symmetry_allows_them": {"Raman": "3A1", "infrared": "5A2", "Raman and infrared": "8E"}, "mean_electronic_permittivity": 4.25}, "structure": {"cell": {"a": 5.204, "c": 5.017}, "sites": [["Ca", "1a", 0, 0, 0], ["Pt", "1d", "1/3", "2/3", 0.5], ["Te", "1f", "2/3", "1/3", 0.5], ["O", "6l", 0.3677, 0.0099, 0.7133]], "relaxed_in": "r²SCAN", "starting_structure": "a calculated one, made by putting other elements into a structure from the Materials Project or the Crystallography Open Database and relaxing it with the learned potential PET-OMat"}, "ground_state": {"method": "r²SCAN", "program": "dft", "energy_above_hull_meV_per_atom": 0, "magnetic_order": "none"}, "notes_on_the_results": {"notes": ["In the vibration at 678 cm⁻¹, with the largest move of an atom taken as 0.1 Å, the first-order changes of length include +0.08 Å for Te–O (1.94 Å long), +0.05 Å for Pt–O (2.01 Å long) and −0.09 Å for Ca–O (2.37 Å long).", "With a least direct gap of only 2.90 eV in r²SCAN, the Raman strengths are rough, and in our test a gap of 1.2 eV gave ZnO the wrong strongest line. They grow fast as a gap narrows, so any error in the gap shows in them, and a laser of 2.33 eV that is near the real gap, or above it, gives other strengths, by resonance.", "Polar modes are given at their transverse frequencies, with only the Raman area that is scattered within about 15 cm⁻¹ of those. Their longitudinal and oblique waves scatter at other frequencies, up to 692 cm⁻¹, and are left out of the lines, the total and the shares."]}, "run_times": {"this_property": ["r²SCAN DFPT Γ-point phonons, permittivity and Born charges with their ground state (9 atoms, 150 k-points, further k-points of its own for the field's response): 20 s on 16 vCPUs (AMD EPYC).", "r²SCAN DFPT Raman tensors and χ⁽²⁾ with their ground state (9 atoms, 5×5×5 k-mesh, further k-points of its own for the field's response): 22 s on 16 vCPUs (AMD EPYC).", "Together these used 11 vCPU-minutes."]}}